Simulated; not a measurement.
{"formula": "TlLu(SeO4)2", "space_group": "P-3m1", "property": "band gap", "method": {"name": "HSE06, without phonons or spin–orbit coupling, but for the values that name the coupling", "program": "dft", "known_error": "In our tests on crystals other than halides to which it gave 4 to 6 eV, HSE06 missed 14 measured band gaps by 0.4 eV on average, nearly always too narrow, and 28 edges of absorption by as much, either way."}, "notes": ["The change that spin–orbit coupling makes to the gap is from HSE06 made self-consistent with it."], "values": {"band_gap_eV": 5.58, "gap_type": "indirect", "valence_top_at": "H", "conduction_bottom_at": "A", "least_direct_gap_eV": 6.01, "least_direct_gap_at": "A", "band_gap_with_spin_orbit_eV": 5.51, "least_direct_gap_with_spin_orbit_eV": 5.93}, "structure": {"cell": {"a": 5.619, "c": 7.904}, "sites": [["Tl", "1a", 0, 0, 0], ["Lu", "1b", 0, 0, 0.5], ["Se", "2d", "1/3", "2/3", 0.2546], ["O", "2d", "1/3", "2/3", 0.0508], ["O", "6i", 0.1752, 0.8248, 0.329]], "relaxed_in": "r²SCAN", "starting_structure": "a calculated one, made by putting other elements into a structure from the Materials Project or the Crystallography Open Database and relaxing it with the learned potential PET-OMat"}, "ground_state": {"method": "r²SCAN", "program": "dft", "energy_above_hull_meV_per_atom": 14, "band_gap_eV": 4.7, "band_gap_with_spin_orbit_eV": 4.63, "magnetic_order": "none"}, "notes_on_the_results": {"notes": ["The remaining notes are on the crystal's structure and ground state.", "The crystal lies 14 meV per atom above another structure of this formula, one built by analogy with a form of TlAlSe₂O₈, in space group C2/m."]}, "run_times": {"this_property": ["HSE06 single point with band energies (12 atoms, 36 k-points, bands at 3 k-points): 17 s on 16 vCPUs (Intel Xeon).", "HSE06 single point (12 atoms, 18 k-points): 12 s on 16 vCPUs (Intel Xeon).", "HSE06+SOC single point (12 atoms, 18 k-points): 66 s on 16 vCPUs (Intel Xeon).", "Together these used 25 vCPU-minutes."]}}